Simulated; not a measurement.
{"formula": "Ca4GeP4", "space_group": "P4_2/nmc", "property": "point defect", "of": {"defect": "Li on Ca's site"}, "method": {"name": "HSE06 supercell at one k-point, with the atoms held where r²SCAN left them after a search in PBEsol, and corrected for its size", "program": "VASP 6.6.1, with our DFT code for the band gap and the permittivities, our DFT code for the step to the valence-band top, and pydefect 0.10.1 for the correction", "known_error": "Only two deep acceptors' levels were checked, which were 0.06 and 0.13 eV deeper than measured; it binds localised holes less deeply than our study in r²SCAN, by up to 2 eV in the widest gaps. Any check of this hybrid's levels against measurement, here or in the notes, used r²SCAN's step from the supercell's highest filled level to the valence-band top. None was repeated with the hybrid's own step, which is used here. That step is calculated in our DFT code, and is taken to be the same in VASP."}, "notes": ["Only the nearest neighbours are listed, so longer bonds may be left out."], "caution": "Some of these results are doubtful; see the notes after them.", "structure": {"origin_choice": 2, "cell": {"a": 8.295, "c": 6.191}, "sites": [["Ca", "8g", 0.25, 0.0184, 0.5696], ["Ge", "2a", 0.75, 0.25, 0.75], ["P", "8g", 0.25, 0.517, 0.0369]], "relaxed_in": "r²SCAN", "starting_structure": "a calculated one from the Alexandria database"}, "values": {"host_band_gap_eV": 0.81, "stable_charges": [0, -1], "further_charges_may_be_stable": true, "transition_levels": [{"charges": "0/-1", "above_valence_band_eV": null, "below_conduction_band_eV": null}]}, "ground_state": {"method": "r²SCAN", "program": "our DFT code", "energy_above_hull_meV_per_atom": 26, "magnetic_order": "none"}, "notes_on_the_results": {"notes": ["Charges from +1 to −1 were calculated, in a supercell of 54 atoms whose images lie 10.4 Å apart. There, at one mean-value k-point, away from Γ, VASP relaxed ten defect structures with PBEsol, and then, with r²SCAN, the best at each charge that the defect held. A relaxation stops, often at its first step in the second functional, once it is predicted to gain under 4 meV more in the first or 8 meV in the second, and that gain is counted. One that runs out of steps may have up to 50 meV left. The size correction (after Kumagai and Oba) uses a static permittivity of 15.6 to 17.4 by axis, from our DFT code's perturbation theory with r²SCAN. That functional gives this crystal a direct gap of only 0.42 eV, so the permittivity is a rough one, from a coarse k-mesh that avoids the points of high symmetry.", "VASP then ran HSE06 on three of the defect's structures and on the perfect cell, with the atoms held. Those are the states that were stable in r²SCAN or might become so, and the hybrid hasn't tested any other charge. The valence-band top is the perfect cell's highest level, moved by HSE06's own step from its k-point to the true top, and the gap of 0.8 eV is HSE06's by our DFT code. The step from the perfect cell's highest filled level to the valence-band top is 0.15 eV, by two HSE06 runs in our DFT code on r²SCAN's structures: the perfect supercell at its one k-point, and the crystal's own cell on a k-mesh. Having only one k-point shifts that level, usually downwards through the exact exchange, and counting the step from it cancels that error.", "A carrier is widely spread in the hybrid. In so small a cell its exchange with itself and the size correction then make its level too deep, so that isn't settled. In our tests such acceptors came out 0.15 to 0.35 eV deeper than measured.", "As the Fermi level rises through the gap, the defect's charge goes from 0 to −1. (0/−1) isn't settled, and came out 0.18 eV above the valence-band top and 0.63 eV below the conduction-band bottom. No positive state was found to be stable in the gap (but no starting structure put a second hole into the first one's distortion).", "Counting from the valence-band top, the study from r²SCAN's energies, in the same gap, has (0/−1) at 0.25 eV. That study's energy at a charge of 0 isn't plain r²SCAN's, whose self-interaction tends to spread a carrier. The trapped hole's energy is taken from its orbital, as calculated in the same structure without that carrier.", "At a charge of −1, it has 5 P at 2.70 to 3.12 Å and 1 Ge at 2.97 Å, where Ca had 6 P at 2.91 to 3.31 Å and 1 Ge at 2.98 Å (of which 1 P is now 3.66 Å away). At a charge of 0, with one unpaired electron and 60% of the atoms' spin on two P, it has 4 P at 2.64 to 3.08 Å and 1 Ge at 3.00 Å, where Ca had 6 P at 2.91 to 3.31 Å and 1 Ge at 2.98 Å (of which 2 P are now 3.24 to 3.75 Å away), and lies 0.4 Å off the site.", "At a charge of 0 a carrier has a wide orbital, which in so small a cell gains up to 0.10 eV too much by exchange with itself, so it may be bound that much less.", "The remaining notes are on the crystal's structure and ground state.", "The crystal lies 26 meV per atom above another structure of this formula, one built by analogy with a form of Ca₄SiP₄, in space group P-43n.", "In r²SCAN, a gap as narrow as this crystal's is often half the real one, or less."]}, "run_times": {"this_property": ["Our DFT code, r²SCAN single point (18 atoms, 24 k-points): 12 s on 4 vCPUs (AMD EPYC).", "Our DFT code, HSE06 single point with band energies (18 atoms, 54 k-points, bands at 2 k-points): 2.9 min on 16 vCPUs (AMD EPYC).", "Our DFT code, r²SCAN single point with band energies (18 atoms, 54 k-points, bands at 4 k-points): 13 s on 4 vCPUs (AMD EPYC).", "Our DFT code, r²SCAN DFPT permittivity and Born charges with their ground state (18 atoms, 36 k-points): 2.4 min on 16 vCPUs (AMD EPYC).", "Our DFT code, r²SCAN DFPT Γ-point phonons with their ground state (18 atoms, 36 k-points): 11 min on 16 vCPUs (AMD EPYC).", "pydefect, finite-size charge corrections, 15 runs: 2 to 3 s each on 4 vCPUs, summing to 31 s.", "Our DFT code, HSE06 single point of the perfect supercell for the step to the valence-band top (54 atoms, 1 k-point): 16 s on 16 vCPUs (Intel Xeon).", "Our DFT code, HSE06 single point with band edges for the step to the valence-band top (18 atoms, 36 k-points): 25 s on 16 vCPUs (Intel Xeon).", "Its runs, timed or not, include those on the perfect crystal, and the semilocal search for the defect's structures."]}}